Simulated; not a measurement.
{"formula": "Cs6I5", "space_group": "C2/m", "property": "relaxed structure and formation energy", "method": {"name": "r²SCAN+rVV10", "program": "our DFT code"}, "notes": ["The values with spin–orbit coupling rest on a further run, with no atom moved and the spins started along c. All the others leave it out. In our tests on six compounds, our DFT code and VASP differed by 0.01 eV per atom on average in the coupling's effect on the formation energy.", "A label such as Cs1 counts that element's sites, in the structure's order.", "The formation energy is relative to bcc Cs and solid I₂.", "Our list of phases has no other structure of this formula, so none was compared.", "Its gap is called direct or indirect in the zone of the magnetic cell, which is twice as large as the crystal's primitive cell and folds its bands.", "r²SCAN+rVV10 can choose the wrong magnetic order, or give one to a crystal that really has none."], "values": {"formation_energy_eV_per_atom": -1.584, "energy_above_hull_meV_per_atom": 55, "cohesive_energy_eV_per_atom": 2.67, "band_gap_eV": 0.6, "gap_is_direct": false, "least_direct_gap_eV": 0.76, "density_g_per_cm3": 3.53, "volume_Å3_per_atom": 61.26, "magnetic_order": "antiferromagnetic", "kind_of_order_is_decided_in_this_method": true, "net_moment_μB_per_formula_unit": 0.0, "formation_energy_with_spin_orbit_eV_per_atom": -1.572, "band_gap_with_spin_orbit_eV": 0.6, "dimensions_of_bonding": 3, "is_polar": false, "nearest_neighbours_Å": {"Cs–I": 3.83}, "neighbours": {"Cs1": "5 I (2 at 3.84, 2 at 3.85 and 1 at 3.87 Å) [CsI₅ square pyramid]", "Cs2": "5 I (2 at 3.83, 2 at 3.84 and 1 at 3.85 Å) [CsI₅ square pyramid]", "I1": "6 Cs (4 at 3.83 and 2 at 3.87 Å)", "I2": "6 Cs (2 at 3.83 and 4 at 3.85 Å)", "I3": "6 Cs at 3.84 Å"}, "lowest_mixture_of_other_formulas": [{"formula": "CsI", "space_group": "Pm-3m", "share_of_atoms": 0.909, "formation_energy_eV_per_atom": -1.802, "structure_is_from": "the Materials Project"}, {"formula": "Cs", "share_of_atoms": 0.091}], "energy_above_that_mixture_meV_per_atom": 55}, "structure": {"cell": {"a": 9.386, "b": 16.24, "c": 9.382, "beta": 109.55}, "sites": [["Cs", "4i", 0.2545, 0, 0.7501], ["Cs", "8j", 0.2457, 0.336, 0.7461], ["I", "2a", 0, 0, 0], ["I", "4g", 0, 0.3299, 0], ["I", "4h", 0, 0.1658, 0.5]], "relaxed_in": "r²SCAN+rVV10", "before_relaxation": {"source": "a calculated one from the Alexandria database", "space_group": "C2/m", "cell": {"a": 9.61, "b": 16.615, "c": 9.614, "beta": 109.43}, "sites": [["Cs", "4i", 0.2494, 0, 0.7504], ["Cs", "8j", 0.2498, 0.3334, 0.75], ["I", "2a", 0, 0, 0], ["I", "4g", 0, 0.3333, 0], ["I", "4h", 0, 0.1668, 0.5]]}}, "notes_on_the_results": {"notes": ["DFT reaches this structure both by itself and after a learned potential has taken the relaxation's first steps. No distortion of lower symmetry was looked for, except any that an order of spins or orbitals brings, so the crystal may be unstable against one.", "The hull is built from a list of measured and predicted phases of these elements, in the same method. Most of those were relaxed by a learned potential and then loosely by DFT, which in a few left the potential's cell as it was. Unlike the crystal, the competing phases and elements weren't searched for opposed orders of spins that no one atom holds, which could lower some of them.", "Each spin is spread over several atoms or lies between them. The spin density's absolute value adds up to 0.95 μB per formula unit, and the moments within atomic spheres, without their signs, to 0.11. The state that counts as parallel spins has a net moment of 1.00 μB per formula unit."], "on_the_method": {"known_error": "On compounds with a large volume per atom in our tests, it missed measured formation enthalpies by 0.06 eV per atom and volumes by 1.7% on average. Its competing phases and elements may have used any of our builds. Put on one zero, their energies agreed within 0.13 meV per atom in nine of ten, but about one magnetic run in fifty ended in another state."}}, "run_times": {"relaxation_and_ground_state": ["The learned potential PET-MAD, first guess at the structure, which DFT may not use (11 atoms): 10 s on 4 vCPUs (AMD EPYC).", "Our DFT code, r²SCAN+rVV10 single point, 3 runs (11 atoms): from 17 s (3×3×3 k-mesh, light settings) to 34 s (18 k-points, spin-polarised) on 4 vCPUs (Intel Xeon), summing to 82 s.", "Our DFT code, r²SCAN+rVV10 single point, 12 runs (spin-polarised, light settings): from 7 s (11 atoms, 24 k-points) to 31 s (22 atoms, 12 k-points) on 16 vCPUs, summing to 3.0 min.", "Our DFT code, r²SCAN+rVV10 relaxation, 7 runs (11 atoms): from 8 s (3×3×3 k-mesh, 5 steps) to 73 s (4×4×4 k-mesh, spin-polarised, 6 steps) on 16 vCPUs, summing to 2.9 min.", "Our DFT code, r²SCAN+rVV10 single point, 20 runs (spin-polarised): from 28 s (11 atoms, 2×2×2 k-mesh, light settings) to 6.2 min (22 atoms, 32 k-points) on 4 vCPUs (Intel Xeon), summing to 38 min.", "Our DFT code, r²SCAN+rVV10 single point, 2 runs (22 atoms, 80 k-points, spin-polarised): 76 s each on 16 vCPUs (Intel Xeon).", "Our DFT code, r²SCAN+rVV10 relaxation (22 atoms, 32 k-points, spin-polarised, 2 steps): 32 s on 16 vCPUs (Intel Xeon).", "Our DFT code, r²SCAN+rVV10 single point with band energies, 2 runs (22 atoms, 32 k-points, spin-polarised): 72 s (bands at 33 k-points) and 1.9 min (bands at 58 k-points) on 16 vCPUs (Intel Xeon).", "Our DFT code, r²SCAN+rVV10 single point with band energies (22 atoms, 12 k-points, bands at 11 k-points, spin-polarised): 3.3 min on 4 vCPUs (Intel Xeon).", "Our DFT code, r²SCAN+rVV10+SOC single point with band energies (22 atoms, 12 k-points, bands at 11 k-points): 23 min on 16 vCPUs (Intel Xeon).", "Together these used 12 vCPU-hours."]}}